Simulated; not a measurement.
{"formula": "Cs2CuAs", "space_group": "Cmcm", "property": "relaxed structure and formation energy", "method": {"name": "r²SCAN+rVV10", "program": "dft"}, "notes": ["The hull is built from a list of measured and predicted phases of these elements, in the same method. Most of those were relaxed by a learned potential and then loosely by DFT, which in a few left the potential's cell as it was.", "In our tests the cohesive energies of 22 transition metals missed by 0.4 eV per atom on average, and a compound carries its elements' errors in proportion.", "The formation energy is relative to bcc Cs, fcc Cu and grey As.", "Our list of phases has no other structure of this formula, so none was compared.", "The gap in r²SCAN+rVV10 is typically 20 to 30% too narrow, by our tests."], "values": {"formation_energy_eV_per_atom": -0.448, "energy_above_hull_meV_per_atom": 0, "cohesive_energy_eV_per_atom": 2.63, "band_gap_eV": 1.1, "gap_is_direct": false, "least_direct_gap_eV": 1.31, "density_g_per_cm3": 4.99, "volume_Å3_per_atom": 33.66, "magnetic_order": "none", "dimensions_of_bonding": 3, "is_polar": false, "nearest_neighbours_Å": {"Cu–As": 2.32, "Cs–Cu": 3.57}, "neighbours": {"Cs": "4 Cu (2 at 3.57 and 2 at 4.21 Å), 7 Cs at 3.73 to 4.21 Å and 4 As (1 at 3.75, 1 at 3.78 and 2 at 3.81 Å)", "Cu": "2 As at 2.32 Å (180° apart), 2 Cu at 3.19 Å and 8 Cs (4 at 3.57 and 4 at 4.21 Å)", "As": "2 Cu at 2.32 Å (87° apart) and 8 Cs (2 at 3.75, 2 at 3.78 and 4 at 3.81 Å)"}, "lowest_mixture_of_other_formulas": [{"formula": "Cs5CuAs2", "space_group": "R-3m", "share_of_atoms": 0.6, "formation_energy_eV_per_atom": -0.474, "structure_is_by_analogy": true}, {"formula": "Cs5As4", "space_group": "C2/m", "share_of_atoms": 0.225, "formation_energy_eV_per_atom": -0.624, "structure_is_by_analogy": true}, {"formula": "Cu", "share_of_atoms": 0.175}], "energy_above_that_mixture_meV_per_atom": -23}, "structure": {"cell": {"a": 11.157, "b": 7.566, "c": 6.379}, "sites": [["Cs", "8g", 0.1672, 0.343, 0.25], ["Cu", "4a", 0, 0, 0], ["As", "4c", 0, 0.7781, 0.25]], "relaxed_in": "r²SCAN+rVV10", "before_relaxation": {"source": "a guess, made by putting other elements into a known structure and scaling its cell", "space_group": "Cmcm", "cell": {"a": 10.455, "b": 8.499, "c": 6.278}, "sites": [["Cs", "8g", 0.1745, 0.3542, 0.25], ["Cu", "4a", 0, 0, 0], ["As", "4c", 0, 0.7318, 0.25]]}}, "notes_on_the_results": {"notes": ["DFT reaches this structure both by itself and after a learned potential has taken the relaxation's first steps. No distortion of lower symmetry was looked for, except any that an order of spins or orbitals brings, so the crystal may be unstable against one.", "The relaxed crystal is itself among the listed phases, one built by analogy with a form of K₂CuAs.", "No moments survive from a start with parallel spins.", "The band gap is indirect, from Γ to the zone-boundary point k = (0.5, 0.5, 0). The least direct gap lies at the zone-boundary point k = (0.5, 0.5, 0). Here k is in the reciprocal axes of the conventional cell."], "on_the_method": {"known_error": "On compounds with a large volume per atom in our tests, it missed measured formation enthalpies by 0.06 eV per atom and volumes by 1.7% on average. Its competing phases and elements may have used any of our builds. Put on one zero, their energies agreed within 0.13 meV per atom in nine of ten, but about one magnetic run in fifty ended in another state."}}, "run_times": {"relaxation_and_ground_state": ["The learned potential PET-MAD, first guess at the structure, which DFT may not use (8 atoms): 17 s on 4 vCPUs (AMD EPYC).", "r²SCAN+rVV10 single point, 3 runs (8 atoms): from 18 s to 31 s (both of those: 36 k-points, spin-polarised) on 4 vCPUs (Intel Xeon), summing to 67 s.", "r²SCAN+rVV10 relaxation, 3 runs (8 atoms): from 13 s (3×3×3 k-mesh, 2 steps) to 27 s (36 k-points, 6 steps) on 4 vCPUs (Intel Xeon), summing to 55 s.", "r²SCAN+rVV10 single point with band energies, 2 runs (8 atoms, 36 k-points): 20 s (bands at 19 k-points) and 22 s (bands at 57 k-points) on 4 vCPUs (Intel Xeon).", "Together these used 12 vCPU-minutes."]}}